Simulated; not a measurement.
{"formula": "Rb2CuFe(CN)6", "space_group": "I4/mmm", "property": "effective masses", "method": {"name": "r²SCAN without spin–orbit coupling or phonons, as the bare bands' conductivity masses, averaged over each edge's carriers at 300 K", "program": "The DFT code and BoltzTraP2 26.3.1", "known_error": "We have no test on magnets or on bands as narrow as its electrons' and holes', whose masses depend strongly on the functional, and whose real carriers often hop as small polarons."}, "notes": ["A carrier's mass is the harmonic mean over directions.", "The distance to the next band is the least at one k-point, among the states within 0.1 eV of the edge.", "A density-of-states mass is that of one band with both spins which would hold as many carriers.", "The moments are held in their order, which a real crystal may have lost at 300 K. Another order, even of nearly the same energy, can halve or double a heavy mass.", "Values are capped at 50 mₑ. A heavier mass is only rough, and the interpolation's noise can make it far too light.", "Coordinates of k are in the reciprocal axes of the conventional cell.", "The remaining notes are on the crystal's structure and ground state.", "r²SCAN can choose the wrong magnetic order, or give one to a crystal that really has none."], "caution": "Some of these results are doubtful; see the notes after them.", "structure": {"cell": {"a": 7.061, "c": 10.985}, "sites": [["Rb", "4d", 0, 0.5, 0.25], ["Cu", "2a", 0, 0, 0], ["Fe", "2b", 0, 0, 0.5], ["C", "4e", 0, 0, 0.3286], ["C", "8h", 0.3128, 0.3128, 0], ["N", "4e", 0, 0, 0.2221], ["N", "8h", 0.1961, 0.1961, 0]], "relaxed_in": "r²SCAN", "starting_structure": "a calculated one from the Materials Project"}, "values": {"electron_mass_mₑ": 4.2, "electron_masses_by_direction_mₑ": {"in the ab plane": 2.8, "along c": "over 50"}, "electron_density_of_states_mass_mₑ": 4.5, "effective_density_of_conduction_states_at_300_K_per_cm3": 2.4e+20, "conduction_bottom_at": "Γ", "distance_to_the_next_conduction_band_of_its_spin_eV": 3.07, "distance_to_the_conduction_bottom_of_the_other_spin_eV": 3.06, "hole_mass_mₑ": 3.2, "hole_masses_by_direction_mₑ": {"in the ab plane": 2.9, "along c": 4.1}, "hole_density_of_states_mass_mₑ": 9.3, "effective_density_of_valence_states_at_300_K_per_cm3": 7.2e+20, "valence_top_at": "zone-boundary point k = (0.5, 0.5, 0)", "distance_to_the_next_valence_band_of_its_spin_eV": 0.0, "distance_to_the_valence_top_of_the_other_spin_eV": 0.02}, "ground_state": {"method": "r²SCAN", "program": "dft", "energy_above_hull_meV_per_atom": 141, "magnetic_order": "ferromagnetic", "kind_of_order_is_decided_in_this_method": false}, "notes_on_the_results": {"notes": ["The conduction band comes within 0.02 eV of its bottom at the zone-boundary point k = (0, 0, 1) too.", "Electrons, whose edge lies at Γ: 2.82 mₑ in the ab plane and 8200 along c, with a harmonic mean of 4.23. Their band comes within 0.02 eV of that edge at the zone-boundary point k = (0, 0, 1), where the gap counts as direct. Their density-of-states mass, that of one band with both spins which would hold as many carriers as all their valleys do, is 4.48 mₑ. At the edge's own wavevector, the next band of its spin lies 3.07 eV higher. Among the states within 0.1 eV of the edge, that vertical distance is no smaller. The other spin's edge lies about 3.06 eV higher.", "The valence band comes within 0.02 eV of its top at the zone-boundary point k = (0, 0, 1) too.", "HSE06 puts a band edge in another valley, so the masses may differ from these.", "The gap of these bands, 1.38 eV, is well under HSE06's, 3.65, but HSE06 can overstate the gaps of such compounds, so either may be the nearer.", "The remaining notes are on the crystal's structure and ground state.", "The crystal's relaxation began in space group Fm-3m with 16 atoms in the primitive cell, and didn't keep that symmetry.", "The magnetic order is undecided, since the lowest states are too close to rank with confidence.", "Without a U, the gap in r²SCAN of a compound with moments on an open d shell can be several times too narrow."]}, "run_times": {"this_property": ["r²SCAN single point with band energies, 5 runs (16 atoms, 144 k-points, spin-polarised): from 15 s (bands at 27 k-points) to 44 s (bands at 320 k-points) on 16 vCPUs (AMD EPYC), summing to 2.4 min.", "r²SCAN single point with band energies (16 atoms, 144 k-points, bands at 1 k-point, spin-polarised): 29 s on 4 vCPUs (AMD EPYC).", "BoltzTraP2, band interpolation and Boltzmann transport (16 atoms, 8 bands, 381 irreducible k-points): 5 s on 4 vCPUs (AMD EPYC).", "Together these used 40 vCPU-minutes."]}}